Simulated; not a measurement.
{"material": "amorphous SiO₂/largely crystalline HfO₂ with an oxide layer of 50% Sn and 50% Te", "family": "dipole layers between amorphous silica and largely crystalline hafnia", "design": {"dopant": "Sn", "codopant": "Te", "share": 50}, "added_cations_1e14_per_cm2": {"Sn": 3.63, "Te": 3.63}, "method": "Learned potentials made this structure. NEP89 quenched the two films, and PET-MAD relaxed them, and then, with every mass set to 25 u, melted the middle of the stack at 5000 K, held it at 3200 K for 4.5 ps, cooled it to 1400 K in 9 ps and then to 100 K, and relaxed it. r²SCAN at 500 eV (PAW, Γ point, dipole correction) then relaxed it for up to 12 steps, towards 0.12 eV/Å. Atoms tagged 0 stayed where the potentials put them, and those tagged 2 moved as one body. The undoped stacks' and crystalline oxides' values were calculated beforehand in the DFT code, with the same PAW files. A threshold shift is the vacuum step of a blank, which is the same stack with a layer of HfO₂, less this stack's.", "check_against_measurements": "This method missed its check: for six elements, differences between mean shifts were 0.32 V off, where 0.25 was allowed and predicting no change gives 0.44. That supports a large change's direction, and not its size. The other quantities are unchecked. No measured shift was compared for Sn. No measured shift was compared for Te.", "limits": "There is no silicon channel, gate metal or fixed charge, and the layer was put at the interface by hand. The potentials have no explicit long-range electrostatics. PET-MAD's energies favour large dipoles more than r²SCAN's do, so it probably exaggerates differences between layers. The slab's free faces can set its gap. The melt's height is fixed by an assumed volume for each oxide, which the added thickness mostly repeats.", "note": "This is one small glass. Its step scatters from glass to glass by 0.6 to 1.2 V, depending on the layer, so only the mean of many is a prediction. A state's shares are as the DFT code divides it among the atoms, and another division would give other shares.", "zero_of_the_shifts": "The blank only adds HfO₂ to HfO₂, which should shift nothing, yet its vacuum step lies 0.26 ± 0.05 V from that of the stack with no layer, for an unknown cause. So the zero of these shifts is unsure by about that much, and those from the blank were mostly more negative than the measured ones.", "threshold_shift_of_all_cells_V": {"mean": -0.39, "standard_error": 0.078, "cells": 126, "mean_from_the_stack_with_no_layer": -0.134}, "r2SCAN": {"vacuum_step_hafnia_less_silica_eV": -3.741, "slab_gap_eV": 2.012, "highest_filled_state_shares": {"O": 0.96, "Si": 0.03, "Hf": 0.0, "Te": 0.0, "Sn": 0.01}, "lowest_empty_state_shares": {"O": 0.43, "Si": 0.01, "Hf": 0.02, "Te": 0.45, "Sn": 0.09}, "threshold_shift_V": 1.9, "largest_force_left_eV_per_angstrom": 0.084, "dopants": {"Sn": {"effective_coordination_number": 4.8, "oxygen_bond_angstrom": 2.019, "share_of_its_oxygens_on_Si": 0.52, "share_of_its_oxygens_on_Hf": 0.24}, "Te": {"effective_coordination_number": 3.43, "oxygen_bond_angstrom": 1.942, "share_of_its_oxygens_on_Si": 0.43, "share_of_its_oxygens_on_Hf": 0.36}}, "Si_O_Si_bridges": 38, "oxygens_on_one_Si": 20, "O_O_bonds": 0}, "structure_from_the_learned_potentials": {"cell_angstrom": [10.5, 10.5, 30.0], "elements": "O Si O Si O O Si Si O Si O Si O O O O Si O O O O Si Si O O O Si O O O O O Si O O O O Si O O O O Si O O Si Si Si O O O Si O O Si O O O O O O Si Si O O O O O Si Si Si Si O Hf O O Hf O O O Hf Hf O O O Hf O Hf O Hf O O Hf O O O O Hf O O O O O Hf Hf O O Hf Hf O O Hf Hf O Hf O O Hf O O O O O O O O Hf O Hf O Hf O O O O O O Hf O O O Hf Hf Hf O O Te Sn O O O Sn O O O Sn Te O O O Te O O O O Sn O Te", "tags": "001110000111110001010111100110010101011101101011111100110110000000000011112222222112121111212222121111112121222222222121111222211122121211112111111111111111111111111111", "positions_angstrom": [[10.264, 2.8, 5.509], [2.263, 7.018, 7.053], [4.435, 4.17, 10.413], [8.717, 2.664, 11.514], [3.181, 0.241, 12.789], [3.798, 2.827, 8.298], [10.419, 5.594, 7.549], [8.931, 3.667, 6.018], [3.517, 6.931, 6.05], [6.038, 5.13, 13.972], [5.583, 1.681, 10.022], [4.253, 2.652, 9.844], [5.913, 5.066, 12.374], [5.053, 9.657, 10.725], [2.628, 7.058, 8.634], [5.298, 7.05, 7.874], [6.586, 6.3, 8.466], [10.013, 2.046, 12.304], [7.691, 7.498, 8.531], [9.544, 8.431, 10.386], [1.378, 5.684, 6.87], [2.731, 9.727, 16.44], [5.365, 8.229, 11.431], [8.976, 2.418, 9.935], [4.458, 2.587, 13.044], [4.754, 1.205, 6.357], [3.985, 2.627, 6.694], [7.434, 1.996, 12.238], [9.168, 0.684, 16.593], [5.816, 10.239, 8.327], [1.142, 0.468, 6.139], [4.638, 8.414, 12.901], [9.658, 3.0, 8.579], [2.175, 0.767, 16.449], [2.437, 2.69, 6.145], [0.025, 4.306, 13.624], [10.167, 6.987, 8.325], [5.366, 5.38, 10.912], [1.93, 2.547, 13.167], [7.988, 8.786, 14.777], [7.506, 3.908, 5.231], [1.736, 8.136, 11.267], [6.042, 0.115, 9.838], [3.308, 9.922, 7.449], [8.789, 4.299, 11.686], [5.055, 7.336, 6.287], [3.182, 1.82, 12.425], [8.007, 8.442, 9.948], [6.567, 5.543, 9.883], [6.946, 7.924, 11.163], [7.567, 10.064, 9.989], [0.375, 2.72, 13.487], [1.452, 8.335, 6.545], [1.031, 9.946, 8.546], [4.198, 9.812, 13.657], [3.103, 2.018, 10.811], [5.306, 8.948, 6.063], [3.367, 9.364, 14.984], [4.601, 6.842, 10.944], [5.923, 6.235, 5.421], [10.247, 4.506, 8.731], [1.723, 9.815, 7.124], [6.281, 4.722, 5.992], [6.855, 5.044, 7.482], [4.933, 3.802, 6.064], [8.547, 2.899, 7.4], [9.44, 5.187, 6.327], [0.447, 2.175, 7.994], [0.943, 2.064, 6.424], [4.836, 10.209, 7.022], [7.7, 1.485, 17.117], [9.89, 5.218, 12.41], [2.218, 0.056, 19.139], [7.876, 9.205, 19.27], [0.705, 6.327, 24.705], [0.7, 8.768, 24.767], [9.454, 2.38, 24.344], [2.45, 6.376, 22.747], [4.2, 6.326, 24.704], [2.451, 1.128, 22.763], [2.45, 7.622, 24.336], [3.902, 9.321, 19.429], [7.823, 8.643, 17.434], [9.451, 9.101, 22.954], [4.044, 5.852, 17.284], [5.953, 2.38, 24.344], [4.133, 0.338, 20.983], [6.176, 1.05, 20.467], [10.36, 2.071, 18.693], [0.809, 3.864, 19.272], [5.948, 6.38, 22.746], [5.567, 2.743, 19.504], [0.704, 4.963, 23.228], [2.451, 3.846, 22.947], [7.702, 8.769, 24.769], [0.702, 3.525, 24.763], [5.874, 9.673, 19.638], [9.451, 7.624, 24.337], [7.558, 7.542, 20.432], [5.594, 0.103, 13.857], [3.942, 9.394, 17.481], [2.389, 5.229, 19.087], [1.183, 3.684, 17.222], [9.316, 6.271, 20.589], [4.202, 10.215, 23.245], [9.611, 10.244, 19.137], [9.454, 6.376, 22.75], [0.617, 1.885, 16.799], [7.703, 10.216, 23.247], [5.953, 3.851, 22.949], [7.703, 1.083, 24.722], [2.452, 2.378, 24.345], [0.702, 10.215, 23.245], [9.455, 3.846, 22.945], [7.705, 4.963, 23.226], [0.705, 1.081, 24.721], [4.2, 8.767, 24.765], [0.729, 9.096, 18.826], [4.203, 1.081, 24.72], [7.853, 10.431, 21.104], [4.233, 5.1, 21.068], [0.62, 2.626, 20.966], [2.104, 8.147, 19.908], [5.953, 9.105, 22.957], [7.705, 3.525, 24.759], [5.952, 1.132, 22.763], [5.951, 7.623, 24.336], [2.765, 2.82, 19.486], [5.956, 6.341, 20.652], [0.708, 5.46, 21.029], [4.201, 4.962, 23.228], [2.451, 9.101, 22.954], [7.627, 5.083, 21.114], [9.452, 1.127, 22.764], [9.885, 7.694, 19.367], [7.7, 6.328, 24.7], [4.409, 7.54, 20.312], [2.247, 1.324, 20.693], [0.688, 10.479, 21.174], [7.903, 2.381, 20.589], [4.201, 3.524, 24.761], [9.606, 1.233, 20.566], [2.615, 6.38, 20.648], [4.182, 4.112, 18.718], [6.07, 5.222, 18.954], [9.369, 4.744, 19.239], [2.176, 6.602, 12.209], [6.166, 1.998, 13.807], [7.844, 3.056, 17.433], [4.505, 5.352, 14.542], [10.438, 2.0, 14.871], [7.498, 3.798, 19.26], [4.088, 3.355, 16.828], [1.445, 7.062, 13.925], [7.243, 0.742, 18.467], [10.077, 7.628, 14.385], [3.276, 4.846, 15.926], [6.997, 1.224, 15.659], [9.29, 6.602, 12.938], [0.703, 5.582, 11.464], [8.826, 0.113, 14.708], [6.658, 3.755, 14.539], [9.222, 6.783, 15.972], [6.946, 6.399, 14.354], [10.437, 9.58, 14.555], [0.821, 8.138, 9.411], [1.414, 8.856, 16.968], [7.384, 7.333, 16.065]]}, "structure_after_r2SCAN": {"cell_angstrom": [10.5, 10.5, 30.0], "elements": "O Si O Si O O Si Si O Si O Si O O O O Si O O O O Si Si O O O Si O O O O O Si O O O O Si O O O O Si O O Si Si Si O O O Si O O Si O O O O O O Si Si O O O O O Si Si Si Si O Hf O O Hf O O O Hf Hf O O O Hf O Hf O Hf O O Hf O O O O Hf O O O O O Hf Hf O O Hf Hf O O Hf Hf O Hf O O Hf O O O O O O O O Hf O Hf O Hf O O O O O O Hf O O O Hf Hf Hf O O Te Sn O O O Sn O O O Sn Te O O O Te O O O O Sn O Te", "tags": "001110000111110001010111100110010101011101101011111100110110000000000011112222222112121111212222121111112121222222222121111222211122121211112111111111111111111111111111", "positions_angstrom": [[10.264, 2.8, 5.509], [2.263, 7.018, 7.053], [4.515, 4.185, 10.424], [8.933, 2.596, 11.54], [3.414, 0.253, 12.899], [3.798, 2.827, 8.298], [10.419, 5.594, 7.549], [8.931, 3.667, 6.018], [3.517, 6.931, 6.05], [6.247, 5.118, 13.964], [5.745, 1.743, 9.959], [4.372, 2.666, 9.812], [6.054, 5.068, 12.377], [5.202, 9.718, 10.766], [2.628, 7.058, 8.634], [5.298, 7.05, 7.874], [6.586, 6.3, 8.466], [10.327, 2.059, 12.242], [7.691, 7.498, 8.531], [9.612, 8.448, 10.371], [1.378, 5.684, 6.87], [3.282, 9.71, 16.508], [5.523, 8.266, 11.427], [9.049, 2.38, 9.951], [4.823, 2.508, 12.945], [4.754, 1.205, 6.357], [3.985, 2.627, 6.694], [7.75, 1.843, 12.346], [9.76, 0.59, 16.519], [5.816, 10.239, 8.327], [1.142, 0.468, 6.139], [4.914, 8.446, 12.932], [9.658, 3.0, 8.579], [2.721, 0.753, 16.478], [2.437, 2.69, 6.145], [0.23, 4.287, 13.61], [10.167, 6.987, 8.325], [5.47, 5.384, 10.926], [2.276, 2.662, 13.118], [8.463, 8.833, 14.668], [7.506, 3.908, 5.231], [1.757, 8.031, 11.262], [6.15, 0.155, 9.801], [3.308, 9.922, 7.449], [8.906, 4.223, 11.757], [5.055, 7.336, 6.287], [3.48, 1.806, 12.418], [8.084, 8.454, 9.9], [6.651, 5.537, 9.882], [7.086, 7.949, 11.157], [7.665, 10.079, 9.91], [0.711, 2.752, 13.402], [1.452, 8.335, 6.545], [1.031, 9.946, 8.546], [4.448, 9.8, 13.718], [3.306, 1.94, 10.812], [5.306, 8.948, 6.063], [3.65, 9.234, 15.016], [4.74, 6.877, 10.957], [5.923, 6.235, 5.421], [10.247, 4.506, 8.731], [1.723, 9.815, 7.124], [6.281, 4.722, 5.992], [6.855, 5.044, 7.482], [4.933, 3.802, 6.064], [8.547, 2.899, 7.4], [9.44, 5.187, 6.327], [0.447, 2.175, 7.994], [0.943, 2.064, 6.424], [4.836, 10.209, 7.022], [8.34, 1.409, 17.039], [10.049, 5.16, 12.379], [3.079, 0.062, 19.124], [8.64, 9.118, 19.211], [1.52, 6.271, 24.648], [1.515, 8.713, 24.71], [10.27, 2.325, 24.287], [3.266, 6.32, 22.689], [5.016, 6.27, 24.646], [3.267, 1.073, 22.705], [3.266, 7.566, 24.278], [4.702, 9.255, 19.345], [8.453, 8.485, 17.437], [10.267, 9.045, 22.896], [5.08, 5.951, 17.347], [6.769, 2.325, 24.287], [4.948, 0.294, 20.947], [6.952, 0.985, 20.387], [11.149, 1.997, 18.69], [1.605, 3.812, 19.195], [6.764, 6.324, 22.689], [6.351, 2.69, 19.41], [1.519, 4.908, 23.171], [3.267, 3.791, 22.89], [8.518, 8.713, 24.712], [1.518, 3.47, 24.706], [6.65, 9.574, 19.632], [10.267, 7.569, 24.28], [8.367, 7.481, 20.433], [5.788, 0.108, 14.114], [4.628, 9.403, 17.401], [3.163, 5.245, 18.937], [1.726, 3.67, 17.156], [10.119, 6.206, 20.554], [5.017, 10.16, 23.188], [10.31, 10.238, 19.092], [10.27, 6.321, 22.693], [1.158, 1.877, 16.72], [8.519, 10.161, 23.19], [6.769, 3.796, 22.892], [8.519, 1.028, 24.664], [3.268, 2.323, 24.288], [1.517, 10.16, 23.188], [10.271, 3.791, 22.888], [8.521, 4.907, 23.169], [1.521, 1.026, 24.664], [5.016, 8.711, 24.708], [1.49, 9.161, 19.046], [5.019, 1.025, 24.663], [8.628, 10.396, 21.065], [5.035, 5.044, 21.0], [1.414, 2.566, 20.932], [2.932, 8.156, 20.038], [6.769, 9.049, 22.9], [8.521, 3.47, 24.702], [6.768, 1.077, 22.705], [6.767, 7.567, 24.278], [3.562, 2.857, 19.492], [6.775, 6.289, 20.589], [1.528, 5.39, 20.966], [5.017, 4.907, 23.171], [3.266, 9.046, 22.897], [8.441, 5.015, 21.078], [10.268, 1.072, 22.707], [10.678, 7.69, 19.428], [8.516, 6.273, 24.642], [5.22, 7.407, 20.099], [3.072, 1.316, 20.641], [1.482, 10.396, 21.075], [8.681, 2.335, 20.521], [5.017, 3.468, 24.704], [10.376, 1.204, 20.531], [3.42, 6.329, 20.567], [5.008, 4.109, 18.678], [6.942, 5.16, 18.91], [10.163, 4.692, 19.195], [2.309, 6.465, 12.058], [6.463, 1.941, 13.866], [8.665, 2.957, 17.379], [4.711, 5.388, 14.542], [10.898, 1.93, 14.784], [8.323, 3.734, 19.176], [4.488, 3.555, 16.818], [1.708, 6.892, 13.831], [7.911, 0.676, 18.409], [10.386, 7.568, 14.29], [3.804, 5.236, 16.189], [7.586, 1.243, 15.606], [9.521, 6.593, 12.852], [0.838, 5.426, 11.375], [9.431, 0.139, 14.592], [6.83, 3.739, 14.562], [9.453, 6.695, 15.821], [7.201, 6.346, 14.358], [10.944, 9.487, 14.506], [0.852, 8.134, 9.387], [2.063, 8.84, 17.188], [7.702, 7.474, 15.915]]}, "run_times": ["melt and quench of 2 cells with the learned potential PET-MAD, 64 runs (168 atoms): 2,907 to 5,144 s each on 4 vCPUs (AMD EPYC).", "r²SCAN relaxation, 128 runs (168 atoms): 144 to 926 s each on 16 vCPUs (AMD EPYC, Intel Xeon).", "HSE06 single point, 4 runs (168 atoms): 432 to 620 s each on 16 vCPUs (AMD EPYC)."]}